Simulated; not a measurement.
{"formula": "BaTi2TeO8", "space_group": "C2/m", "property": "orbital make-up of the electronic states", "method": {"name": "r²SCAN, with Löwdin's projections of the states", "program": "our DFT code", "known_error": "In our tests on 61 crystals, our DFT code and VASP agreed within 0.05 eV on a centre and 1 point on a share nine times in ten, but another choice of orbitals often changes a share by 10 to 60% of itself, and typically moves a centre by 0.1 eV, or by 0.3 for an early metal's d and 0.7 for a metal's p."}, "notes": ["Our DFT code projects the states on free atoms' orbitals, made orthogonal by Löwdin's method, and our own script averages over energy, so counts and shares are approximate.", "A shell's centre is the mean energy of the middle 80% of its filled states, over all its element's atoms, and its marks are the means around their 10% and 90% points. Its count includes its share of the bonds, so a formally empty shell has one too.", "What a shell has below the lowest energy that is counted, as in the 2s bands of N, O and F, is left out, so its count can be short.", "Energies are from the valence-band top, and states are counted down to −12 eV, or −17 for Ba 5p and Te 5s. A shell may have gaps between its marks, so its centre is a mean and needn't be a level. Weight in a distant band can pull a mark far out, and the centre too.", "The shares of the highest filled and the lowest empty state are means over any states that are degenerate with them. Those within 0.3 eV can differ, since a flatter band nearby can outweigh that state.", "The rest of the states lies in shells that aren't named, such as most elements' outer s, or in no orbital, as between the atoms. Most metals' empty p shells aren't projected on, so their neighbours' counts and shares take in part of that weight.", "The empty d shell of Ba is projected on for the shares, and not for the counts.", "The d shell of Ba is wide enough to take in part of the neighbours' states, so its weight in the filled states can be too high.", "These states are calculated without spin–orbit coupling, which would split Ba 5p and Te 5p.", "The remaining notes are on the crystal's structure and ground state.", "In a wide-gap oxide of Ti, V, Nb, Ta, Mo or W, the gap in r²SCAN is typically 0 to 15% below the measured edge of absorption, by our tests."], "structure": {"cell": {"a": 8.63, "b": 5.788, "c": 7.704, "beta": 92.5}, "sites": [["Ba", "2a", 0, 0, 0], ["Ti", "4i", 0.3708, 0, 0.7017], ["Te", "2c", 0, 0, 0.5], ["O", "4i", 0.2188, 0, 0.5289], ["O", "4i", 0.3078, 0, 0.907], ["O", "8j", 0.0112, 0.2285, 0.3197]], "relaxed_in": "r²SCAN", "starting_structure": "a calculated one from the Alexandria database"}, "values": {"filled_shells": {"Ba 5p": {"electrons_per_atom": 6.0, "centre_eV": -10.06, "lower_mark_eV": -10.2, "upper_mark_eV": -9.5}, "Ti 3d": {"electrons_per_atom": 2.1, "centre_eV": -2.11, "lower_mark_eV": -4.5, "upper_mark_eV": -0.8}, "Te 5s": {"electrons_per_atom": 0.6, "centre_eV": -9.11, "lower_mark_eV": -9.6, "upper_mark_eV": -9.0}, "Te 5p": {"electrons_per_atom": 1.2, "centre_eV": -5.37, "lower_mark_eV": -5.6, "upper_mark_eV": -4.6}, "O 2p": {"electrons_per_atom": 5.0, "centre_eV": -1.85, "lower_mark_eV": -4.7, "upper_mark_eV": -0.5}}, "shares_within_0.3_eV_of_the_valence_band_top_percent": {"O 2p": 95, "Ti 3d": 3, "the rest": 1}, "shares_within_0.3_eV_of_the_conduction_band_bottom_percent": {"Ti 3d": 43, "O 2p": 25, "Te 5s": 21, "Ba 5d": 1, "the rest": 9}, "shares_of_the_highest_filled_state_percent": {"O 2p": 98, "Ti 3d": 1, "the rest": 1}, "shares_of_the_lowest_empty_state_percent": {"Ti 3d": 47, "O 2p": 23, "Te 5s": 21, "Te 5p": 1, "Ba 5d": 1, "the rest": 8}}, "ground_state": {"method": "r²SCAN", "program": "our DFT code", "energy_above_hull_meV_per_atom": 115, "magnetic_order": "none"}, "notes_on_the_results": {"notes": ["The highest energy at which Ba 5p holds most of the states is −9.84 eV, and the next band begins 0.55 eV above that."]}, "run_times": {"this_property": ["Our DFT code, r²SCAN single point with density of states, 2 runs (12 atoms, 100 k-points, 1,152-point k-mesh for the density of states): 23 to 24 s each on 16 vCPUs (AMD EPYC).", "Of these, the runs added for the analysis of the shells (methods run: r²SCAN) used 6.4 vCPU-minutes.", "Of these, the runs added for the analysis of the band edges (methods run: r²SCAN) used 6.1 vCPU-minutes.", "A calculation may also rest on runs that weren't added for it."]}}